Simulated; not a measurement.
{"formula": "BaSrGeS4", "space_group": "P2_1/m", "property": "spin–orbit splittings at the band edges", "method": {"name": "r²SCAN with spin–orbit coupling", "program": "dft", "known_error": "In our tests on 11 semiconductors with no atom heavier than tellurium, r²SCAN's split-off energies were typically 5% under the measured ones (in Carrier and Wei, arXiv:cond-mat/0403409), while its gaps are usually too narrow, and its spin splittings have had only one test against measurement (Sakano et al., arXiv:1205.3005)."}, "notes": ["The bands, and so the gap, were made self-consistent with spin–orbit coupling, with no atom moved.", "The crystal has an inversion, which with time reversal keeps every level twofold, so no band's spins are split.", "Coordinates of k are in the reciprocal axes of the conventional cell.", "The remaining notes are on the crystal's structure and ground state.", "The gap in r²SCAN+rVV10 is typically 20 to 30% too narrow, by our tests."], "structure": {"cell": {"a": 6.724, "b": 6.733, "c": 8.546, "beta": 108.42}, "sites": [["Ba", "2e", 0.2244, 0.25, 0.4287], ["Sr", "2e", 0.2756, 0.25, 0.9479], ["Ge", "2e", 0.7166, 0.25, 0.8045], ["S", "2e", 0.898, 0.25, 0.0686], ["S", "2e", 0.9101, 0.25, 0.6371], ["S", "4f", 0.4998, 0.0051, 0.2503]], "relaxed_in": "r²SCAN+rVV10", "starting_structure": "a calculated one from the Alexandria database"}, "values": {"r²SCAN_gap_without_the_coupling_eV": 2.94, "r²SCAN_gap_with_the_coupling_eV": 2.93, "valence_top_at": "Γ", "conduction_bottom_at": "zone-boundary point k = (0.5, 0, 0)", "valence_spin_splitting_meV": 0, "valence_spin_splitting_coefficient_α_eV_Å": 0, "conduction_spin_splitting_meV": 0, "conduction_spin_splitting_coefficient_α_eV_Å": 0}, "ground_state": {"method": "r²SCAN+rVV10", "program": "dft", "energy_above_hull_meV_per_atom": 0, "magnetic_order": "none"}, "notes_on_the_results": {"notes": ["Without the coupling, the conduction edge at the zone-boundary point k = (0.5, 0, 0) has three levels within 294 meV. With it, the second pair of levels there lies 181 meV higher than the first, and the third 294 meV higher. The closest fit to one threefold level has a split-off energy of 3.6 meV. That doesn't count as a value, since unrelated levels can fit so small an energy by chance.", "Without the coupling, the valence edge isn't a threefold level that lies clear of the other bands, so it gets no split-off energy."]}, "run_times": {"this_property": ["r²SCAN single point, 2 runs (14 atoms): 8 s (24 k-points) and 26 s (96 k-points) on 4 vCPUs (AMD EPYC).", "r²SCAN single point with band energies, 2 runs (14 atoms, 24 k-points): 8 s (bands at 37 k-points) and 10 s (bands at 84 k-points) on 16 vCPUs.", "r²SCAN+SOC single point with band energies (14 atoms, 24 k-points, with a search for the band edges over many further k-points): 17 s on 16 vCPUs (AMD EPYC).", "Together these used 12 vCPU-minutes."]}}